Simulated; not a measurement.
{"formula": "Ho3CuSiS7", "space_group": "P6_3", "property": "dielectric response", "method": {"name": "r²SCAN perturbation theory, at 0 K", "program": "our DFT code", "known_error": "In our tests against measurements, in r²SCAN, electronic permittivities over 5, in transition metals' compounds, were typically 16% too high (12 crystals), and static ones under 20 in those compounds were 13% off (10, mostly measured at room temperature), but no tested crystal had 4f in the core without being an oxide."}, "notes": ["Our six compounds of Cu had electronic permittivities 15 to 38% too high.", "The indices and the reflectance, at normal incidence, hold well below the gap and above the vibrations, and the polarisability is by Clausius and Mossotti's relation. A single permittivity is a mean over directions, and the single index and the reflectance follow from the mean electronic permittivity. The principal indices are listed lowest first, and the birefringence is their spread.", "Tensors have x along a and y in the plane of a and b, and a Born tensor is that of the atom at its site's listed position, with a row for each direction of the field. An element's sites are numbered in the structure's order.", "The listed frequencies are harmonic, at Γ and transverse, with each degenerate set given once. Stability away from Γ wasn't calculated.", "The static permittivity is for a cell that keeps its shape, so it leaves out any part from a piezoelectric strain.", "The remaining notes are on the crystal's structure and ground state.", "Ho is calculated as trivalent, with its 4f electrons held in the core, so their moment and levels are left out. Its PAW file is pslibrary's, regenerated with an added f projector that was set by agreement with VASP.", "r²SCAN puts Cu's and Ag's filled d levels too high, so such a compound's gap is typically 0.6 to 1.1 eV too narrow, and can close."], "structure": {"cell": {"a": 9.817, "c": 5.685}, "sites": [["Ho", "6c", 0.1303, 0.3576, 0], ["Cu", "2a", 0, 0, 0.4515], ["Si", "2b", "1/3", "2/3", 0.5892], ["S", "2b", "1/3", "2/3", 0.2197], ["S", "6c", 0.0958, 0.2579, 0.4687], ["S", "6c", 0.1058, 0.5824, 0.7388]], "relaxed_in": "r²SCAN", "starting_structure": "a calculated one from the Materials Project"}, "values": {"static_permittivity": 15.2, "electronic_permittivity": 6.9, "ionic_permittivity": 8.34, "refractive_index": 2.63, "principal_refractive_indices": [2.589, 2.646, 2.646], "birefringence": 0.057, "reflectance_below_the_gap": 0.201, "electronic_polarisability_Å3_per_formula_unit": 37.5, "static_permittivity_tensor": [[14.5, 0, 0], [0, 14.5, 0], [0, 0, 16.7]], "electronic_permittivity_tensor": [[7.0, 0, 0], [0, 7.0, 0], [0, 0, 6.7]], "born_charges_e": [{"site": "Ho", "mean": 3.98, "tensor": [[3.36, -0.18, -0.31], [-0.07, 4.83, -0.51], [-0.21, -0.09, 3.74]]}, {"site": "Cu", "mean": 0.27, "tensor": [[0.15, -0.03, 0], [0.03, 0.15, 0], [0, 0, 0.5]]}, {"site": "Si", "mean": 2.95, "tensor": [[2.75, 0.21, 0], [-0.21, 2.75, 0], [0, 0, 3.33]]}, {"site": "S1", "mean": -2.11, "tensor": [[-1.88, -0.06, 0], [0.06, -1.88, 0], [0, 0, -2.58]]}, {"site": "S2", "mean": -2.24, "tensor": [[-2.71, -0.14, -0.08], [-0.26, -1.53, 0.17], [0.02, 0.16, -2.5]]}, {"site": "S3", "mean": -2.1, "tensor": [[-2.5, 0.15, -0.01], [0.24, -2.13, 0.2], [-0.14, 0.15, -1.66]]}], "infrared_active_frequencies_cm-1": [48, 71, 76, 103, 130, 137, 139, 152, 173, 177, 204, 222, 233, 243, 259, 295, 306, 331, 343, 402, 504, 556], "permittivity_that_each_adds": [0.34, 0.5, 0.08, 0.15, 0.97, 1.66, 0.51, 0.0, 1.65, 0.27, 0.03, 0.03, 0.32, 0.03, 1.23, 0.1, 0.02, 0.03, 0.01, 0.0, 0.27, 0.13], "other_optical_frequencies_cm-1": [76, 85, 85, 86, 101, 103, 118, 124, 158, 180, 188, 213, 224, 233, 253, 265, 270, 296, 309, 317, 339, 401, 523, 561], "highest_polar_longitudinal_frequency_cm-1": 574}, "ground_state": {"method": "r²SCAN", "program": "our DFT code", "energy_above_hull_meV_per_atom": 0, "magnetic_order_without_4f_moments": "none"}, "notes_on_the_results": {"notes": ["Of the 8.34 that the ions add to the mean permittivity, 1.66 comes from the vibration at 137 cm⁻¹ (kinetic energy 59% S, 21% Si and 17% Ho), 1.65 from that at 173 cm⁻¹ (67% S and 25% Ho) and 1.23 from that at 259 cm⁻¹ (83% S). The lowest vibration that adds 0.1 or more is at 48 cm⁻¹ (82% Ho and 13% S), and adds 0.34. The polar vibrations' mean frequency, weighted by what each adds and taken over inverse squares, is 124 cm⁻¹.", "The lowest optical vibration's kinetic energy is 82% Ho and 13% S, and the highest one's 62% Si and 38% S."]}, "run_times": {"this_property": ["Our DFT code, r²SCAN DFPT Γ-point phonons, permittivity and Born charges with their ground state (24 atoms, 45 k-points, 288-point k-mesh for the field's response in a reduced basis): 18 min on 16 vCPUs (AMD EPYC)."]}}